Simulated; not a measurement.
{"what": "The passage of one Na atom through monolayer 1H-MoTe₂ with one Mo vacancy.", "series": ["Metals through monolayer 1H-MoTe₂ with one Mo vacancy (the metal changes)", "Na through openings in monolayer 1H-MoTe₂ (the opening changes)", "Na through sheets with one metal vacancy (the sheet changes)"], "method": "Plane-wave PAW DFT in our DFT code, with a smooth cutoff about 450 eV, Gaussian smearing of 0.01 eV, a dipole correction and a search for lower electronic states at each minimum and top. Structures, and every value that names no other method, are from r²SCAN+rVV10 on Γ alone, at its own lattice constant. The values of HSE06+rVV10, rev-vdW-DF2, RPBE are single points at those structures, and not their own minima or saddles. HSE06's rVV10 has our DFT code's own fitted damping. RPBE has no dispersion. Each value under energies includes the change that r²SCAN+rVV10 gave on a Γ-centred 3×3 k-mesh. The periodic cell is neutral, with one guest, and the sheet free-standing, with no substrate, metal film or field. Energies are static, with no zero-point or thermal terms, and with collinear spin and no spin–orbit coupling.", "search": "The learned potential PET-MAD-S 1.6 proposed the structures: it dropped the atom on up to ten spots of each face (or of one, where they're alike) and put it at 16 random places in the sheet, all within 2.6 Å of the defect's middle, and relaxed 2 ways through, of which 1 had its minima relaxed in DFT. The minima and tops given here were then relaxed in r²SCAN+rVV10, with every atom free and the cell fixed, the tops by a climbing elastic band. The atom was also dropped into the widest channel in r²SCAN+rVV10 itself. The path is the lowest over all those hops, which may be joined through copies by symmetry. Hops that looked far lower than the highest weren't climbed. No path was tried on which the atom stays behind in place of one of the sheet's, so a lower route may exist. The landings and the path were chosen on the coarser k-mesh. In choosing the deepest minimum, two more within 0.15 eV of the lowest were also compared on the finer one.", "lab_check": "The barriers are unchecked, as we found no measured one for a metal's passage through a known opening. Against related measurements, mostly on supported sheets or bulk crystals, r²SCAN+rVV10 missed two of our marks. Taking a top under the free atom's energy plus 0.3 eV as passable, it gave 4 of 5 reported outcomes (3 of them inferred with DFT's help), but not the only one that was blocked, Au at bilayer silica. For K on graphene it gave a binding 46% (0.46 eV) stronger, and a height just over 7% lower, than those on graphite, against marks of 25% and 7%. It met our marks on 6 bond lengths in graphene's holes (1.2% off on average; 4 are EXAFS fits of N-doped carbon powders) and on adatoms' sites and magnetism (5 of 6 right, but not Co's site).", "known_errors": "The search can miss a lower path or minimum. A second one, with other random starts and twice the effort, moved 5 of 58 random cases' barriers by over 0.1 eV: one down by 0.4 eV (53%), and four up by 8 to 14%. Another learned potential led DFT to a barrier over 0.1 eV lower in 2 of 27 (by 4 to 5%), and to such a deeper minimum in 1 of 28 (by 7% of its binding). Cells about twice as large moved 10 barriers by 0.05 eV on average (1.5% of their mean, but 45% of the smallest), and their binding energies by up to 7%, though the cases that depend most on the k-mesh weren't among them. In 4 cases VASP, on the same structures, differed by up to 0.02 eV in the barrier (at most 8%) and up to 0.13 eV in the binding energy (29% of that one).", "definitions": "A minimum counts if the guest has pulled none of the sheet's atoms from its place and lies within 3.4 Å of the defect's axis, or else only where no other was found. A landing is the lowest such one that an atom dropped from that side relaxed into, which can lie within the sheet, or at which the proposed paths stopped at over 2.3 Å from the middle on that side, if the way from there has the same top. A barrier is the path's top over that landing, so it leaves out the energy to get away again afterwards. The binding energy is the free atom's and the empty sheet's, less that of the deepest minimum that counts, which needn't lie on the path. A height is over the sheet's middle plane, as that lies about the atom. The solid metal is bcc Na.", "empty_sheet": {"cell": "Te42Mo20", "unstrained_lattice_constant_A": 3.54, "faces_are_alike": true, "widest_straight_channel_radius_to_the_nuclei_A": 2.06, "cell_moment_muB": {"r²SCAN+rVV10": 4.0, "HSE06+rVV10": 4.0, "rev-vdW-DF2": 4.0, "RPBE": 4.0}, "highest_filled_and_lowest_empty_level_from_the_upper_vacuum_eV": {"r²SCAN+rVV10": [-4.87, -4.43], "HSE06+rVV10": [-5.09, -4.28]}, "about": "This is the lowest form that was found from starts near the plain cut. One whose atoms have hopped to other sites could be lower.", "largest_move_as_the_opening_relaxed_A": 0.32}, "free_atom_moment_muB": {"r²SCAN+rVV10": 1.0, "HSE06+rVV10": 1.0, "rev-vdW-DF2": 1.0, "RPBE": 1.0}, "outcome": "In r²SCAN+rVV10 the cell's moment is 5 μB at the upper landing and 1 at the top, so the barrier assumes that the spin changes freely on the way.", "energies": {"barrier_from_above_eV": {"r²SCAN+rVV10": 1.45, "HSE06+rVV10": 1.34, "rev-vdW-DF2": 1.3, "RPBE": 1.36}, "binding_energy_eV": {"r²SCAN+rVV10": 2.08, "HSE06+rVV10": 2.04, "rev-vdW-DF2": 1.77, "RPBE": 1.55}, "top_over_the_free_atom_eV": {"r²SCAN+rVV10": -0.63, "HSE06+rVV10": -0.7, "rev-vdW-DF2": -0.46, "RPBE": -0.19}, "deepest_minimum_over_the_solid_metal_eV": {"r²SCAN+rVV10": -0.95}, "top_over_the_solid_metal_eV": {"r²SCAN+rVV10": 0.5}, "deepest_minimum_over_an_adatom_on_the_perfect_sheet_eV": {"r²SCAN+rVV10": -0.97, "HSE06+rVV10": -0.87, "rev-vdW-DF2": -0.94, "RPBE": -1.02}, "top_over_an_adatom_on_the_perfect_sheet_eV": {"r²SCAN+rVV10": 0.48, "HSE06+rVV10": 0.47, "rev-vdW-DF2": 0.37, "RPBE": 0.34}}, "agreement": {"barrier_from_above": "The 4 functionals span 0.15 eV (10% of r²SCAN+rVV10's value), and agree on the sign.", "binding_energy": "The 4 functionals span 0.53 eV (25% of r²SCAN+rVV10's value), and agree on the sign.", "top_over_the_free_atom": "The 4 functionals span 0.51 eV (81% of r²SCAN+rVV10's value), and agree on the sign."}, "rates": {"about": "log₁₀ of the passages a second of an atom at the upper landing, by Arrhenius's law with an assumed, and not calculated, attempt frequency of 10¹³ per second. It leaves out getting away on the far side, and the atom's leaving by easier ways.", "at_100_C": {"r²SCAN+rVV10": -6.6, "HSE06+rVV10": -5.1, "rev-vdW-DF2": -4.6, "RPBE": -5.4, "spread_in_decades": 2.0}, "at_400_C": {"r²SCAN+rVV10": 2.1, "HSE06+rVV10": 3.0, "rev-vdW-DF2": 3.3, "RPBE": 2.8, "spread_in_decades": 1.1}}, "landing_from_above": {"height_A": 3.93, "nearest_neighbours_A": {"Te": [3.06, 3.06, 3.06]}, "guest_hirshfeld_moment_muB": 0.02, "guest_bader_charge_e": 0.88, "largest_move_of_a_sheet_atom_A": 0.24, "cell_moment_muB": {"r²SCAN+rVV10": 5.0, "HSE06+rVV10": 5.0, "rev-vdW-DF2": 5.0, "RPBE": 5.0}, "highest_filled_and_lowest_empty_level_from_the_upper_vacuum_eV": {"r²SCAN+rVV10": [-4.21, -3.66], "HSE06+rVV10": [-4.46, -3.58]}}, "top_of_the_path": {"height_A": 1.91, "nearest_neighbours_A": {"Te": [2.66, 2.71, 2.71]}, "guest_hirshfeld_moment_muB": 0.01, "guest_bader_charge_e": 0.79, "largest_move_of_a_sheet_atom_A": 1.07, "cell_moment_muB": {"r²SCAN+rVV10": 1.0, "HSE06+rVV10": 1.0, "rev-vdW-DF2": 1.0, "RPBE": 1.0}, "about_the_moments": "On the finer k-mesh r²SCAN+rVV10 gives the cell 3.0 μB, so these moments, and the splitting of any levels, come partly from the coarser one.", "highest_filled_and_lowest_empty_level_from_the_upper_vacuum_eV": {"r²SCAN+rVV10": [-4.83, -4.51], "HSE06+rVV10": [-5.08, -4.51]}, "energy_of_bending_the_sheet_alone_eV": 1.67}, "path": {"about": "From above to below, in r²SCAN+rVV10, without the finer mesh. Energies count from the landing from above, and the images' include the smearing's entropy.", "steps": [{"minimum_eV": 0.0, "height_A": 3.93, "nearest_neighbours_A": {"Te": [3.06, 3.06, 3.06]}}, {"hop": "climbed", "top_eV": 1.43, "images_height_A": [3.93, 3.64, 2.79, 1.91, 1.12, 0.63, 0.26, -0.0], "images_eV": [0.0, 0.2, 0.96, 1.43, 1.07, 0.63, 0.27, 0.16], "images_cell_moment_muB": [5.0, 3.0, 3.0, 3.0, 3.0, 5.0, 5.0, 5.0]}, {"minimum_eV": 0.16, "height_A": -0.0, "nearest_neighbours_A": {"Te": [2.89, 2.89, 2.89, 2.89, 2.89, 2.89]}}, {"hop": "a copy of another by symmetry", "top_eV": 1.43, "images_height_A": [0.0, -0.26, -0.63, -1.12, -1.91, -2.79, -3.64, -3.93], "images_eV": [0.16, 0.27, 0.63, 1.07, 1.43, 0.96, 0.2, 0.0], "images_cell_moment_muB": [5.0, 5.0, 5.0, 3.0, 3.0, 3.0, 3.0, 5.0]}, {"minimum_eV": 0.0, "height_A": -3.93, "nearest_neighbours_A": {"Te": [3.06, 3.06, 3.06]}}], "crosses_this_far_from_the_axis_A": 0.0}, "structures": {"about": "Cartesian positions in Å, from r²SCAN+rVV10, of the guest and of 24 of the sheet's atoms about its way.", "cell": [[15.928, 3.065, 0.0], [-10.619, 12.261, 0.0], [0.0, 0.0, 18.0]], "empty": ["Te 1.80 -1.00 1.67", "Te 1.80 -1.00 -1.67", "Mo -1.86 3.22 0.00", "Te 0.00 1.91 1.51", "Te 0.00 1.90 -1.51", "Mo 3.71 -0.03 0.00", "Te 5.37 -1.05 1.85", "Te 5.37 -1.05 -1.85", "Mo 1.85 3.23 0.00", "Te 3.54 2.03 1.79", "Te 3.54 2.03 -1.79", "Te -3.57 -4.09 1.83", "Te -3.57 -4.09 -1.83", "Mo -1.83 -3.14 0.00", "Te 0.00 -4.06 1.80", "Te 0.00 -4.06 -1.80", "Mo -3.72 -0.03 0.00", "Te -1.80 -1.00 1.67", "Te -1.80 -1.00 -1.67", "Te -3.55 2.03 1.79", "Te -3.55 2.03 -1.79", "Mo 1.83 -3.14 0.00", "Te 3.58 -4.09 1.83", "Te 3.57 -4.09 -1.83"], "landing_from_above": ["Na 0.00 0.00 3.93", "Te 1.79 -1.03 1.68", "Te 1.77 -1.02 -1.69", "Mo -1.82 3.18 0.00", "Te 0.00 2.07 1.69", "Te 0.00 2.04 -1.69", "Mo 3.66 -0.02 0.00", "Te 5.35 -1.04 1.83", "Te 5.34 -1.04 -1.84", "Mo 1.81 3.18 0.00", "Te 3.53 2.04 1.79", "Te 3.52 2.04 -1.78", "Te -3.58 -4.11 1.83", "Te -3.57 -4.10 -1.83", "Mo -1.84 -3.16 0.00", "Te 0.00 -4.08 1.79", "Te 0.00 -4.07 -1.78", "Mo -3.66 -0.02 0.01", "Te -1.79 -1.03 1.68", "Te -1.77 -1.02 -1.69", "Te -3.53 2.04 1.79", "Te -3.53 2.03 -1.78", "Mo 1.85 -3.16 0.00", "Te 3.58 -4.11 1.83", "Te 3.57 -4.11 -1.83"], "top_of_the_path": ["Na 0.23 -0.13 2.18", "Te 2.52 -1.47 2.30", "Te 1.59 -0.93 -1.07", "Mo -1.89 3.24 -0.03", "Te -0.07 2.55 1.88", "Te -0.04 2.05 -1.57", "Mo 3.77 -0.09 0.19", "Te 5.57 -1.08 1.88", "Te 5.30 -1.04 -1.80", "Mo 1.79 3.26 0.05", "Te 3.50 2.07 1.84", "Te 3.44 1.94 -1.68", "Te -3.65 -4.18 1.80", "Te -3.53 -4.07 -1.89", "Mo -1.89 -3.17 0.05", "Te -0.02 -4.08 1.84", "Te 0.06 -3.97 -1.69", "Mo -3.75 0.00 -0.04", "Te -2.24 -1.21 1.89", "Te -1.79 -0.99 -1.59", "Te -3.57 2.04 1.75", "Te -3.53 2.03 -1.86", "Mo 1.97 -3.23 0.18", "Te 3.73 -4.30 1.88", "Te 3.57 -4.09 -1.80"]}, "run_times": ["relaxation with r²SCAN+rVV10 in our DFT code (3 atoms): 9 s on 8 vCPUs (AMD EPYC).", "starting structures, relaxed by the learned potential PET-MAD-S 1.6 (62 atoms): 40 s on 4 vCPUs (AMD EPYC).", "r²SCAN+rVV10 relaxations in our DFT code, with searches for lower electronic states, 26 runs (62 to 63 atoms): 270 to 1,477 s each on 16 vCPUs (AMD EPYC, Intel Xeon, Intel Xeon 6975P-C).", "a search for resting places and paths, by the learned potential PET-MAD-S 1.6 (63 atoms): 131 s on 8 vCPUs (Intel Xeon).", "r²SCAN+rVV10 climbing elastic band in our DFT code, with a search for lower electronic states at its top (63 atoms): 3,882 s on 16 vCPUs (AMD EPYC 9755).", "single points in our DFT code, with searches for lower electronic states, by r²SCAN+rVV10, rev-vdW-DF2, RPBE, 6 runs (1 to 63 atoms): 30 to 2,603 s each on 16 vCPUs (AMD EPYC, AMD EPYC 9755, Intel Xeon, Intel Xeon 6975P-C).", "HSE06+rVV10 single point in our DFT code, started from r²SCAN+rVV10's, with searches for lower electronic states, 2 runs (63 atoms): 87 to 147 s each on one H100.", "single points in our DFT code, with searches for lower electronic states, by r²SCAN+rVV10 (62 atoms): 1,061 s on 16 vCPUs (AMD EPYC 9755).", "HSE06+rVV10 single point in our DFT code, started from r²SCAN+rVV10's, with searches for lower electronic states, 2 runs (1 to 62 atoms): 17 to 86 s each on one H200.", "r²SCAN+rVV10 relaxation of the solid metal in our DFT code (1 atoms): 9 s on 8 vCPUs (AMD EPYC)."]}